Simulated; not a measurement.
{"formula": "Ba2Pd6ZnGe", "space_group": "C2/m", "property": "optical response and colour of a metal", "method": {"name": "r²SCAN", "program": "dft", "known_error": "In our tests on 21 metals, its reflectance near 633 nm missed the measured one by 4 percentage points in the median, but by 19 to 28 in copper, TiN and AuAl₂, and in an earlier test by 38 in VN."}, "notes": ["The spectrum is that of independent particles, without local fields or spin–orbit coupling. The free electrons' damping isn't calculated, but taken as 0.1 eV. The transitions between bands are smeared by 0.1 eV, and their lifetimes, which would smooth peaks and dips, are left out.", "A reflectance is a flat surface's at normal incidence, and the colour is that of its mirror reflection in daylight. They and ε are means over polarisations. The film is free-standing and has that mean ε, and the sunlight is AM1.5G. The sphere is far smaller than the wavelength, and a value for a range is a mean over photon energy.", "The lowest plasmon is taken as the first energy at which ε₁ rises through zero with an ε₂ under 2, or under 5 if that zero is sharp."], "structure": {"cell": {"a": 12.228, "b": 5.687, "c": 8.254, "beta": 130.84}, "sites": [["Ba", "4i", 0.2579, 0, 0.806], ["Pd", "4i", 0.249, 0, 0.3813], ["Pd", "8j", 0.0233, 0.2429, 0.2839], ["Zn", "2a", 0, 0, 0], ["Ge", "2d", 0, 0.5, 0.5]], "relaxed_in": "r²SCAN", "starting_structure": "a calculated one from the Alexandria database"}, "values": {"unscreened_plasma_energy_of_free_electrons_eV": 2.86, "least_unscreened_plasma_energy_over_polarisations_eV": 2.49, "polarisation_of_plasmon_and_onset": "in the direction in which the crystal conducts best", "lowest_plasmon_eV": null, "interband_onset_eV": null, "reflectance_percent": {"450 nm": 54, "550 nm": 51, "633 nm": 50, "650 nm": 50}, "permittivity_at_633_nm": {"ε1": 3.0, "ε2": 19}, "interband_ε2": {"0.5 eV": 39, "0.75 eV": 25, "1 eV": 18, "1.25 eV": 18, "1.5 eV": 20, "2 eV": 19, "3 eV": 11, "5 eV": 4.4}, "colour_CIELAB": {"L*": 77, "a*": 0, "b*": -2, "C*": 2}, "sunlight_absorbed_by_an_opaque_piece_percent": 48, "daylight_through_a_10_nm_film_percent": 25, "width_of_hyperbolic_range_eV": 0.0, "absorption_of_a_small_sphere_in_water_um2_per_um3": {"400 to 700 nm": 17, "700 to 1350 nm": 5.7}, "mean_interband_ε2_from_800_to_2500_nm": 22}, "ground_state": {"method": "r²SCAN", "program": "dft", "energy_above_hull_meV_per_atom": 58, "magnetic_order": "none"}, "notes_on_the_results": {"notes": ["The free electrons' plasma energy is 2.86 eV (3.1 at 24° from c, 3.0 along b and 2.5 at 64° from a). The plasmon is given for light polarised in the direction in which the crystal conducts best. That polarisation's ε₁ first rises through zero at 0.89 eV, but with an ε₂ of 20 that is too damped to count as a plasmon. That polarisation has no plasmon up to 24 eV.", "For light polarised in the direction in which the crystal conducts best, the ε₂ of the transitions between bands is already over 1 at 0.3 eV, the lowest energy that is looked at, so no onset is given.", "At 633 nm, by axis, ε is −0.55 + 20i at 6° from a, 4.4 + 20i nearly perpendicular to the ab plane and 5.2 + 16i along b. Depending on the polarisation, the reflectance runs from 46 to 53%, a contrast of 7 points.", "The absorption of a small sphere of it in water has no strong, clear peak between 0.5 and 5 eV, but rises to 89 μm² per μm³ by 5 eV. The sphere's plasmon needs ε₁ near −3.5 and a small ε₂.", "From 5.40 eV to 7.22 eV, ε₁ is negative for one polarisation and positive for another, and that is the widest of several such stretches. But to count as hyperbolic it has to be larger in size than ε₂ in both, and no such range is 0.05 eV wide. Within that stretch it comes nearest at 5.96 eV, where ε is −0.80 + 4.2i at 7° from c and 0.54 + 3.4i along b."]}, "run_times": {"this_property": ["r²SCAN single point with independent-particle optics (10 atoms, 288 k-points, 144-point k-mesh for the optics, 180 bands, k·p interpolation between the k-points): 53 s on 16 vCPUs (AMD EPYC)."]}}